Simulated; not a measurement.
{"formula": "WSe2", "space_group": "P-6m2", "property": "band gap", "method": {"name": "HSE06, without phonons or spin–orbit coupling, but for the values that name the coupling", "program": "dft", "known_error": "In our tests on 150 semiconductors to which it gave 1 to 4 eV, HSE06 missed the measured gap by 0.3 eV on average, and was up to about 1 eV too narrow in ionic ones."}, "notes": ["HSE06's band edges were sought on its k-mesh, at points where the ground state's bands lie at or near their edges, and where its own levels pointed to a narrower gap. So a place that symmetry doesn't fix is usually taken from those bands, and is only rough.", "The change that spin–orbit coupling makes to the gap is from HSE06 made self-consistent with it.", "In our tests on 16 gaps under 4 eV, HSE06 with the coupling was 0.2 eV narrower than measured on average, and it can be 1 eV narrower in an ionic crystal.", "Coordinates of k are in the reciprocal axes of the conventional cell."], "values": {"band_gap_eV": 1.57, "gap_type": "indirect", "valence_top_at": "Γ", "conduction_bottom_at": "near k = (0.18, 0.18, 0)", "least_direct_gap_eV": 1.96, "least_direct_gap_at": "K", "band_gap_with_spin_orbit_eV": 1.42, "least_direct_gap_with_spin_orbit_eV": 1.62}, "measured": ["Measured on WSe2 (P-6m2): optical gap 1.65 eV (film, 1 layer, A exciton absorption peak).", "Measured on WSe2 (2H, P63/mmc): smallest direct gap 1.73 eV.", "Measured on WSe2 (P63/mmc): smallest direct gap 1.69 eV (as the energy of the A exciton, extrapolated to 0 K, by reflectance contrast spectroscopy, on a flake 20 nm thick)."], "structure": {"cell": {"a": 3.303, "c": 26.503}, "sites": [["W", "1a", 0, 0, 0], ["W", "1d", "1/3", "2/3", 0.5], ["W", "2g", 0, 0, 0.2517], ["Se", "2g", 0, 0, 0.4372], ["Se", "2h", "1/3", "2/3", 0.0628], ["Se", "2i", "2/3", "1/3", 0.1889], ["Se", "2i", "2/3", "1/3", 0.3145]], "relaxed_in": "r²SCAN+rVV10", "starting_structure": "a calculated one from the Open Quantum Materials Database"}, "ground_state": {"method": "r²SCAN+rVV10", "program": "dft", "energy_above_hull_meV_per_atom": 5, "band_gap_eV": 1.18, "band_gap_with_spin_orbit_eV": 1.06, "magnetic_order": "none"}, "notes_on_the_results": {"notes": ["The remaining notes are on the crystal's structure and ground state.", "The crystal lies 5 meV per atom above another structure of this formula, a measured one (COD 9012193) in space group P6_3/mmc."]}, "run_times": {"this_property": ["HSE06 single point with band energies, 2 runs (12 atoms): 30 s (25 k-points, bands at 3 k-points) and 64 s (64 k-points, bands at 4 k-points) on 16 vCPUs (AMD EPYC).", "HSE06+SOC single point with band energies (12 atoms, 25 k-points, bands at 3 k-points): 98 s on 32 vCPUs (AMD EPYC).", "Together these used 77 vCPU-minutes."]}}